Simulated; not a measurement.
{"formula": "RbBiS2", "space_group": "R-3m", "property": "Seebeck coefficient against doping and temperature", "of": {"carriers": "holes"}, "method": {"name": "Boltzmann equation at a constant relaxation time, on HSE06's bands with spin–orbit coupling, as our own script fitted them to its levels and r²SCAN's", "program": "The DFT code and BoltzTraP2 26.3.1", "known_error": "In our only tests with gaps over 1 eV in r²SCAN, on three oxides and TiCoSb, whose gaps reach 2.2 eV, it fell short of all 14 measured coefficients, typically by a third."}, "notes": ["BoltzTraP2 interpolated the bands from 494 k-points that symmetry leaves distinct, and misses further points near the edges by about 1 meV.", "Each mass is that of one parabolic band with as many holes and the same conductivity or Seebeck coefficient.", "The values without an axis are for grains of all orientations side by side.", "While one sign of carrier conducts, the coefficient depends on how the relaxation time changes with energy, and not on its length. The second set of values has scattering in proportion to the density of states, which in doped crystals missed measurements by more, nearly always falling short, and sometimes had the wrong sign.", "Doping only moves the Fermi level in the static crystal's bands, which is crude at 10²¹ per cm³. Phonon drag and polarons are left out, and whether the crystal can be so doped or so heated isn't calculated.", "The remaining notes are on the crystal's structure and ground state.", "Without spin–orbit coupling, the gap in r²SCAN+rVV10 of a compound of Pb, Bi or Po can be far wider than the real one, as it is in PbTe and Bi₂Te₃.", "With spin–orbit coupling a gap in r²SCAN+rVV10 is usually too narrow, so it needn't be nearer the real one than the gap without."], "caution": "Some of these results are doubtful; see the notes after them.", "values": {"net_doping_per_cm3": [1e+18, 1e+19, 1e+20, 1e+21], "seebeck_coefficient_microvolt_per_K": {"300 K": [772, 574, 376, 182], "600 K": [824, 625, 427, 228], "900 K": [837, 645, 447, 246]}, "seebeck_coefficient_with_scattering_by_density_of_states_microvolt_per_K": {"300 K": [724, 526, 331, 163], "600 K": [832, 634, 437, 246], "900 K": [628, 675, 479, 283]}, "seebeck_coefficient_by_axis_microvolt_per_K": {"a": {"300 K": [775, 577, 379, 186], "600 K": [827, 628, 430, 231], "900 K": [840, 647, 449, 248]}, "c": {"300 K": [741, 543, 345, 148], "600 K": [779, 581, 382, 180], "900 K": [802, 607, 408, 208]}}, "conductivity_over_relaxation_time_1e18_per_ohm_m_s": {"300 K": [0.021, 0.21, 2.1, 20], "600 K": [0.017, 0.17, 1.7, 16], "900 K": [0.015, 0.15, 1.5, 14]}, "conductivity_over_relaxation_time_by_axis_1e18_per_ohm_m_s": {"a": {"300 K": [0.029, 0.29, 2.9, 27], "600 K": [0.024, 0.24, 2.4, 23], "900 K": [0.021, 0.21, 2.1, 20]}, "c": {"300 K": [0.0059, 0.059, 0.58, 4.9], "600 K": [0.0034, 0.034, 0.34, 3.0], "900 K": [0.0024, 0.024, 0.24, 2.2]}}, "undoped_seebeck_coefficient_microvolt_per_K": {"900 K": -498}, "undoped_seebeck_coefficient_with_scattering_by_density_of_states_microvolt_per_K": {"900 K": -780}, "undoped_seebeck_coefficient_by_axis_microvolt_per_K": {"a": {"900 K": -506}, "c": {"900 K": -287}}, "undoped_conductivity_over_relaxation_time_1e18_per_ohm_m_s": {"900 K": 0.0021}, "undoped_conductivity_over_relaxation_time_by_axis_1e18_per_ohm_m_s": {"a": {"900 K": 0.0031}, "c": {"900 K": 0.00024}}, "undoped_carriers_of_each_sign_per_cm3": {"900 K": 2.6e+16}, "fermi_level_below_the_valence_band_top_eV": {"300 K": [-0.17, -0.11, -0.05, 0.02], "600 K": [-0.39, -0.27, -0.15, -0.03], "900 K": [-0.63, -0.45, -0.27, -0.08]}, "conductivity_mass_in_electron_masses": {"300 K": [1.3, 1.3, 1.3, 1.4], "600 K": [1.7, 1.7, 1.7, 1.7], "900 K": [1.9, 1.9, 1.9, 2.0]}, "seebeck_mass_in_electron_masses": {"300 K": [8.6, 8.6, 8.6, 8.2], "600 K": [6.4, 6.4, 6.4, 6.1], "900 K": [5.0, 5.0, 5.0, 4.7]}, "highest_power_factor_over_relaxation_time_1e10_W_per_m_K2_s": {"300 K": 65, "600 K": 84, "900 K": 86}, "doping_at_that_power_factor_per_cm3": {"300 K": 1e+21, "600 K": 1e+21, "900 K": 1e+21}, "seebeck_coefficient_at_that_power_factor_microvolt_per_K": {"300 K": 182, "600 K": 228, "900 K": 246}, "gap_of_these_bands_eV": 1.49}, "structure": {"cell": {"a": 4.131, "c": 23.009}, "sites": [["Rb", "3a", 0, 0, 0], ["Bi", "3b", 0, 0, 0.5], ["S", "6c", 0, 0, 0.2345]], "relaxed_in": "r²SCAN+rVV10", "starting_structure": "a calculated one from the Materials Project"}, "ground_state": {"method": "r²SCAN+rVV10", "program": "dft", "energy_above_hull_meV_per_atom": 0, "magnetic_order": "none"}, "notes_on_the_results": {"notes": ["The bands are r²SCAN's, corrected by a fit to HSE06's own levels at 56 k-points. Near the edges the fit misses a point that is left out of it by about 1 meV, on average.", "The bands have a gap of 1.49 eV, against a gap of 1.19 eV in r²SCAN with spin–orbit coupling.", "Within 0.3 eV of their top, the valence bands have maxima at a point near k = (0.22, 0.22, 1.5) (6 valleys). Here k is in the reciprocal axes of the conventional cell. Valleys with a barrier of under 15 meV between them count as one.", "At 900 K and light doping, the undoped crystal's own electrons and holes shrink the second set's values, which then hang on the gap.", "The undoped values hang on the gap, and the coefficient above all on the assumption that electrons and holes have the same relaxation time. At 900 K they hold only for a perfect crystal, since a real one's defects can outnumber so few carriers. At 900 K the coefficient can be tens of μV/K off, since the sums count no state over 18 kT from the Fermi level. At 300 and 600 K the gap is too wide for the sums to give them.", "The highest power factor is sought among the dopings of 10¹⁷ to 10²¹ per cm³ that give the coefficient the carriers' own sign, and leave the Fermi level within 0.5 eV of the gap. At 300, 600 and 900 K it is still rising at one of those limits.", "The remaining notes are on the crystal's structure and ground state.", "Learned potentials relaxed some other structures of this formula and put them higher, and DFT didn't calculate them, so one may still be lower."]}, "run_times": {"this_property": ["r²SCAN single point, 2 runs (4 atoms): 6 s (100 k-points) and 7 s (392 k-points) on 4 vCPUs (AMD EPYC).", "r²SCAN single point with band energies, 2 runs (4 atoms, 100 k-points): 7 s (bands at 66 k-points) and 8 s (bands at 69 k-points) on 4 vCPUs (AMD EPYC).", "r²SCAN+SOC single point with band energies, 4 runs (4 atoms, 100 k-points): from 9 s (bands at 8 k-points) to 17 s (bands at 48 k-points) on 4 vCPUs (Intel Xeon), summing to 48 s.", "r²SCAN+SOC single point with band energies, 2 runs (4 atoms, 100 k-points): 17 s (bands at 229 k-points) and 23 s (bands at 242 k-points) on 16 vCPUs (Intel Xeon).", "Gaussian-process model of a hybrid's correction to the bands, 3 runs: 2 s each on 4 vCPUs (AMD EPYC), summing to 6 s.", "HSE06+SOC single point with band energies, 2 runs (4 atoms, 49 k-points, light settings): 47 s (bands at 28 k-points) and 64 s (bands at 20 k-points) on 16 vCPUs (Intel Xeon).", "BoltzTraP2, band interpolation and Boltzmann transport (4 atoms, 5 bands, 494 irreducible k-points): 8 s on 4 vCPUs (AMD EPYC).", "BoltzTraP2, band interpolation and search for valleys (4 atoms, 5 bands, 494 irreducible k-points): 5 s on 4 vCPUs (AMD EPYC).", "Together these used 47 vCPU-minutes."]}}